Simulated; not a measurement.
{"formula": "Pd2SnTe3", "space_group": "P-3m1", "property": "optical response and colour of a metal", "method": {"name": "r²SCAN+rVV10", "program": "dft", "known_error": "In our tests on 21 metals, its reflectance near 633 nm missed the measured one by 4 percentage points in the median, but by 19 to 28 in copper, TiN and AuAl₂, and in an earlier test by 38 in VN."}, "notes": ["The spectrum is that of independent particles, without local fields or spin–orbit coupling. The free electrons' damping isn't calculated, but taken as 0.1 eV. The transitions between bands are smeared by 0.1 eV, and their lifetimes, which would smooth peaks and dips, are left out.", "A reflectance is a flat surface's at normal incidence, and the colour is that of its mirror reflection in daylight. They and ε are means over polarisations. The film is free-standing and has that mean ε, and the sunlight is AM1.5G. The sphere is far smaller than the wavelength, and a value for a range is a mean over photon energy.", "The lowest plasmon is taken as the first energy at which ε₁ rises through zero with an ε₂ under 2, or under 5 if that zero is sharp. The strongest peak of energy loss can lie far higher. Over 8 eV ε₁ often grazes zero, so the plasmon can be many eV wide, and another zero could have counted. Its energy hasn't been tested against measurement."], "structure": {"cell": {"a": 7.997, "c": 5.258}, "sites": [["Pd", "1a", 0, 0, 0], ["Pd", "3e", 0.5, 0, 0], ["Sn", "2d", "1/3", "2/3", 0.2995], ["Te", "6i", 0.1715, 0.8285, 0.7357]], "relaxed_in": "r²SCAN+rVV10", "starting_structure": "a calculated one from the Alexandria database"}, "values": {"unscreened_plasma_energy_of_free_electrons_eV": 4.24, "least_unscreened_plasma_energy_over_polarisations_eV": 3.94, "polarisation_of_plasmon_and_onset": "across c", "lowest_plasmon_eV": 17.1, "interband_onset_eV": null, "reflectance_percent": {"450 nm": 64, "550 nm": 69, "633 nm": 70, "650 nm": 70}, "permittivity_at_633_nm": {"ε1": -14, "ε2": 23}, "interband_ε2": {"0.5 eV": 105, "0.75 eV": 53, "1 eV": 44, "1.25 eV": 40, "1.5 eV": 36, "2 eV": 22, "3 eV": 9.8, "5 eV": 4.1}, "plasmonic_quality_−ε1/ε2_at_633_nm": 0.63, "colour_CIELAB": {"L*": 86, "a*": 0, "b*": 3, "C*": 3}, "sunlight_absorbed_by_an_opaque_piece_percent": 30, "daylight_through_a_10_nm_film_percent": 21, "width_of_hyperbolic_range_eV": 0.0, "absorption_of_a_small_sphere_in_water_um2_per_um3": {"400 to 700 nm": 15, "700 to 1350 nm": 3.6}, "mean_interband_ε2_from_800_to_2500_nm": 50}, "ground_state": {"method": "r²SCAN+rVV10", "program": "dft", "energy_above_hull_meV_per_atom": 53, "magnetic_order": "none"}, "notes_on_the_results": {"notes": ["The free electrons' plasma energy is 4.24 eV (4.4 across c and 3.9 along c). The plasmon is given for light polarised across c, where the crystal conducts best. That polarisation's ε₁ first rises through zero at 6.00 eV, but with an ε₂ of 3.4 that is too damped to count as a plasmon. With such a loss a zero counts only if its width is under a fifth of its energy, and this one's width is 2.73 eV. The lowest zero that is sharp, or has little loss, is the plasmon at 17.10 eV.", "Up to 8 eV, the mean ε₂ of the transitions between bands has a local peak of 4.6 at 6.6 eV. For light polarised across c, the ε₂ of the transitions between bands is already over 1 at 0.3 eV, the lowest energy that is looked at, so no onset is given. A clear window, in which it stays under 1 just above the plasmon, is looked for only where the plasmon lies under 5 eV.", "At 633 nm, depending on the polarisation, it reflects 71% across c and 67% along c, a contrast of 4 points.", "The absorption of a small sphere of it in water has no strong, clear peak between 0.5 and 5 eV, but rises to 113 μm² per μm³ by 5 eV. The sphere's plasmon needs ε₁ near −3.5 and a small ε₂.", "From 6.00 eV to 6.55 eV, ε₁ is negative for one polarisation and positive for another. But to count as hyperbolic it has to be larger in size than ε₂ in both, and no such range is 0.05 eV wide. Within that stretch it comes nearest at 6.36 eV, where ε is 0.92 + 4.2i across c and −1.3 + 3.6i along c."]}, "run_times": {"this_property": ["r²SCAN+rVV10 single point with independent-particle optics (12 atoms, 243 k-points, 201 bands, k·p interpolation between the k-points): 97 s on 4 vCPUs (AMD EPYC)."]}}